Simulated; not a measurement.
{"formula": "SrHfVO5", "space_group": "C2/c", "property": "surface energy and band edges", "of": {"face": "(1 1 0)", "termination": "O, with SrV at 1.56 Å beneath it as cut"}, "method": {"name": "r²SCAN+U (U = 1 eV on V) on a slab", "program": "dft"}, "notes": ["The cut isn't flat, but goes round some atoms.", "The cut breaks 14.0 Sr–O (2.58 to 2.59 Å) and 4.7 Hf–O (2.13 Å) bonds per nm², for the two new faces together.", "In the slab, the orbitals that have a U started from the crystal's own filling. The free atoms were slightly shaken. The outer ions' other fillings weren't searched, and one may lie lower.", "The slab is bare and stoichiometric. A learned potential (PET-OMat) chose its cut and starting positions, from which r²SCAN+U relaxed it.", "The values leave out spin–orbit coupling.", "The remaining notes are on the crystal's structure and ground state.", "r²SCAN+U can choose the wrong magnetic order, or give one to a crystal that really has none.", "A U can give moments to a compound with one d electron that really has none, as it does the metal SrVO₃, and VO₂, whose ions really pair."], "caution": "Some of these results are doubtful; see the notes after them.", "structure": {"cell": {"a": 6.863, "b": 9.468, "c": 7.537, "beta": 112.28}, "sites": [["Sr", "4e", 0, 0.3279, 0.25], ["Hf", "4a", 0, 0, 0], ["V", "4e", 0, 0.6792, 0.25], ["O", "4e", 0, 0.0733, 0.25], ["O", "8f", 0.0953, 0.2053, 0.61], ["O", "8f", 0.1785, 0.4412, 0.915]], "relaxed_in": "r²SCAN+U (U = 1 eV on V)", "starting_structure": "a calculated one from the Alexandria database", "slab": {"atoms": 32, "thickness_A": 10.5, "surface_cell": {"a": 5.85, "b": 7.54, "gamma": 102.9}}}, "values": {"surface_energy_J_per_m2": null, "ionisation_energy_eV": null, "electron_affinity_eV": null}, "ground_state": {"method": "r²SCAN+U", "program": "dft", "energy_above_hull_meV_per_atom": 66, "magnetic_order": "ferromagnetic", "kind_of_order_is_decided_in_this_method": false}, "notes_on_the_results": {"notes": ["The slab, or the cell that it's set against, may not have kept the crystal's state of spins and orbitals. More than 3.5 Å below the face, neighbouring atoms move 0.7 Å against each other as the slab relaxes, so it may no longer be a piece of this crystal. So its figures are unreliable, and none is given as a value.", "The remaining notes are on the crystal's structure and ground state.", "The magnetic order is undecided, since the lowest states are too close to rank with confidence.", "The gap depends on the order: in r²SCAN+U and on the same k-points, another state, with opposed spins and no net moment, has a gap that is 0.31 eV wider."], "on_the_method": {"known_error": "None applies, since it gives no value."}}, "run_times": {"this_property": ["The learned potential PET-OMat, first guess at the structure, which DFT may not use (16 atoms): 15 s on 4 vCPUs (AMD EPYC).", "The learned potential PET-OMat, screening and relaxations of candidate slabs, 3 runs (at most 96 atoms): from 1.7 min (1 face) to 15 min (13 faces) on 16 vCPUs, summing to 19 min.", "r²SCAN+U relaxation in a fixed cell, 7 runs (spin-polarised): from 48 s (16 atoms, 140 k-points, 7 steps) to 13 min (96 atoms, 9 k-points, cell with vacuum, 7 steps) on 16 vCPUs, summing to 42 min.", "r²SCAN+U single point, 8 runs (spin-polarised): from 13 s (16 atoms, 140 k-points) to 4.7 min (64 atoms, 12 k-points, cell with vacuum) on 16 vCPUs, summing to 16 min.", "r²SCAN+U single point with band energies, 2 runs (spin-polarised): 14 s (16 atoms, 100 k-points, bands at 1 k-point) and 8.3 min (96 atoms, 12 k-points, bands at 17 k-points, cell with vacuum) on 16 vCPUs (Intel Xeon).", "r²SCAN+U single point with band energies (16 atoms, 30 k-points, bands at 1 k-point, spin-polarised): 19 s on 4 vCPUs (Intel Xeon).", "HSE06 single point with band energies (16 atoms, 30 k-points, bands at 2 k-points, spin-polarised): 78 s on 16 vCPUs (Intel Xeon).", "HSE06 single point (64 atoms, 6 k-points, spin-polarised, cell with vacuum): 2.2 h on 32 vCPUs (Intel Xeon).", "Together these used 92 vCPU-hours.", "These runs were for 3 cuts of its faces together."]}}